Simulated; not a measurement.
{"material": "amorphous Al₀.₈La₀.₂O₁.₀₉N₀.₂₇ on GaN", "family": "amorphous insulators on GaN and silicon carbide", "design": {"channel": "GaN", "host": "Al", "guest": "La", "share": 0.2, "nitrogen": 0.2}, "what": "one periodic stack of amorphous Al₀.₈La₀.₂O₁.₀₉N₀.₂₇ and GaN(0001), with two interfaces", "formula": "Al44Ga120La11H18N137O66", "method": "Quenched from the melt with the learned potential PET-MAD, and partly relaxed in r²SCAN with the channel's inner planes held. The barriers use this stack's line-up, HSE06 edges for the channel, and dielectric-dependent PBE0 edges for the vibrating glass. The channel is two mirrored halves, whose backs are capped with hydrogen and face each other across a gap.", "check_against_measurements": {"summary": "Barriers for holes were compared with 18 photoemission values from three groups, mostly of simple oxides on GaN. A change of insulator within one group's values was 0.63 eV off, against 1.03 eV for predicting no change, but among the metal oxides alone it was hardly better than predicting no change. Barriers for electrons failed the same check (1.6 eV off, no better than no change), and oxynitrides, the interface's own dipole and the other properties are unchecked.", "properties": {"barrier for holes": {"bar": "missed, with an error in a change of 0.63 eV, where 0.5 was allowed and predicting no change gives 1.03", "least_change_taken_as_resolved": "0.65 eV"}}, "failed": {"barrier for electrons": "an error in a change of 1.63 eV, against a bar of 0.50 and 1.60 for predicting no change"}}, "known_limit": "Against 12 measured cases on GaN and SiC, ten of this method's conduction edges were within about 0.8 eV, as often high as low. MgO's was about 3 eV too low, and that of an oxide of Al and Ti 1.5 eV too high. So a change in the barrier for electrons between insulators was no better than predicting none.", "caveats": ["By our own rule, a cell is partly crystallised if its cations' strongest Bragg peak is over half a perfect crystal's. Glassy ones have 0.15 to 0.4 of it, and some lie between.", "The hybrid's gaps of these glasses can miss those of real films by about 2 eV either way. Silica's is 9.9 eV against a measured 8.9 (Afanas'ev and Stesmans, 2000), and MgO's barriers on GaN are 2.3 eV for holes and 0.1 for electrons, against a measured 1.2 and 2.8 (Supardan and colleagues, 2019)."], "against_photoemission": "This very pair wasn't compared. In the check's Al₂O₃ on GaN, the insulator's conduction edge over the channel's valence edge is 0.13 eV above the median of 3 series of measurements (whose values span 0.8 eV), and the barrier for holes is within 0.1 eV of the median of 2 series of measurements (whose values span 0.8 eV). Nitrogen moves the valence edge, and this design may miss by another amount.", "quench_ps": 13.8, "partly_crystallised": false, "strongest_bragg_peak_of_the_cations": 0.185, "barriers_ev": {"electrons": 2.451, "holes": -0.308}, "r2scan_gap_at_one_k_point_ev": 0.96, "largest_force_left_ev_angstrom": 0.137, "structure_from_learned_potential": {"lattice_angstrom": [[9.567, 5.524, 0.0], [-9.567, 5.524, 0.0], [0.0, 0.0, 47.565]], "sites_fractional": [["Ga", 0.9984, 0.5033, 0.591], ["Ga", 0.1704, 0.8324, 0.5927], ["Ga", 0.0013, 0.999, 0.5894], ["Ga", 0.1696, 0.3388, 0.5892], ["Ga", 0.3361, 0.6634, 0.5957], ["Ga", 0.3344, 0.1643, 0.5848], ["Ga", 0.5005, 0.4989, 0.5905], ["Ga", 0.6679, 0.836, 0.5851], ["Ga", 0.4971, 0.997, 0.5897], ["Ga", 0.6635, 0.3306, 0.5858], ["Ga", 0.8368, 0.6713, 0.5895], ["Ga", 0.8323, 0.1643, 0.5866], ["N", 0.1683, 0.6638, 0.5785], ["N", 0.3321, 0.9953, 0.5755], ["N", 0.1667, 0.1682, 0.5755], ["N", 0.3374, 0.5038, 0.5769], ["N", 0.4968, 0.8309, 0.5764], ["N", 0.5001, 0.3351, 0.5749], ["N", 0.6694, 0.667, 0.576], ["N", 0.8385, 0.0019, 0.5748], ["N", 0.6637, 0.1637, 0.5748], ["N", 0.832, 0.5019, 0.5767], ["N", 0.0045, 0.8331, 0.5771], ["N", 0.9993, 0.3368, 0.5773], ["Ga", 0.1681, 0.6665, 0.5368], ["Ga", 0.3328, 0.9978, 0.5347], ["Ga", 0.1659, 0.167, 0.5347], ["Ga", 0.3344, 0.502, 0.5359], ["Ga", 0.4975, 0.8321, 0.5354], ["Ga", 0.4999, 0.3346, 0.5341], ["Ga", 0.667, 0.6658, 0.5349], ["Ga", 0.8348, 0.0004, 0.534], ["Ga", 0.6654, 0.1652, 0.5342], ["Ga", 0.8343, 0.5011, 0.535], ["Ga", 0.0016, 0.8335, 0.5356], ["Ga", 0.0007, 0.3349, 0.5354], ["N", 0.0, 0.5, 0.5218], ["N", 0.1667, 0.8333, 0.5218], ["N", 0.0, 0.0, 0.5218], ["N", 0.1667, 0.3333, 0.5218], ["N", 0.3333, 0.6667, 0.5218], ["N", 0.3333, 0.1667, 0.5218], ["N", 0.5, 0.5, 0.5218], ["N", 0.6667, 0.8333, 0.5218], ["N", 0.5, 0.0, 0.5218], ["N", 0.6667, 0.3333, 0.5218], ["N", 0.8333, 0.6667, 0.5218], ["N", 0.8333, 0.1667, 0.5218], ["Ga", 0.0, 0.5, 0.4807], ["Ga", 0.1667, 0.8333, 0.4807], ["Ga", 0.0, 0.0, 0.4807], ["Ga", 0.1667, 0.3333, 0.4807], ["Ga", 0.3333, 0.6667, 0.4807], ["Ga", 0.3333, 0.1667, 0.4807], ["Ga", 0.5, 0.5, 0.4807], ["Ga", 0.6667, 0.8333, 0.4807], ["Ga", 0.5, 0.0, 0.4807], ["Ga", 0.6667, 0.3333, 0.4807], ["Ga", 0.8333, 0.6667, 0.4807], ["Ga", 0.8333, 0.1667, 0.4807], ["N", 0.1667, 0.6667, 0.4672], ["N", 0.3333, 1.0, 0.4672], ["N", 0.1667, 0.1667, 0.4672], ["N", 0.3333, 0.5, 0.4672], ["N", 0.5, 0.8333, 0.4672], ["N", 0.5, 0.3333, 0.4672], ["N", 0.6667, 0.6667, 0.4672], ["N", 0.8333, 1.0, 0.4672], ["N", 0.6667, 0.1667, 0.4672], ["N", 0.8333, 0.5, 0.4672], ["N", 0.0, 0.8333, 0.4672], ["N", 1.0, 0.3333, 0.4672], ["Ga", 0.1667, 0.6667, 0.4261], ["Ga", 0.3333, 1.0, 0.4261], ["Ga", 0.1667, 0.1667, 0.4261], ["Ga", 0.3333, 0.5, 0.4261], ["Ga", 0.5, 0.8333, 0.4261], ["Ga", 0.5, 0.3333, 0.4261], ["Ga", 0.6667, 0.6667, 0.4261], ["Ga", 0.8333, 1.0, 0.4261], ["Ga", 0.6667, 0.1667, 0.4261], ["Ga", 0.8333, 0.5, 0.4261], ["Ga", 0.0, 0.8333, 0.4261], ["Ga", 1.0, 0.3333, 0.4261], ["N", 0.0, 0.5, 0.4126], ["N", 0.1667, 0.8333, 0.4126], ["N", 0.0, 0.0, 0.4126], ["N", 0.1667, 0.3333, 0.4126], ["N", 0.3333, 0.6667, 0.4126], ["N", 0.3333, 0.1667, 0.4126], ["N", 0.5, 0.5, 0.4126], ["N", 0.6667, 0.8333, 0.4126], ["N", 0.5, 0.0, 0.4126], ["N", 0.6667, 0.3333, 0.4126], ["N", 0.8333, 0.6667, 0.4126], ["N", 0.8333, 0.1667, 0.4126], ["Ga", 0.0, 0.5, 0.3715], ["Ga", 0.1667, 0.8333, 0.3715], ["Ga", 0.0, 0.0, 0.3715], ["Ga", 0.1667, 0.3333, 0.3715], ["Ga", 0.3333, 0.6667, 0.3715], ["Ga", 0.3333, 0.1667, 0.3715], ["Ga", 0.5, 0.5, 0.3715], ["Ga", 0.6667, 0.8333, 0.3715], ["Ga", 0.5, 0.0, 0.3715], ["Ga", 0.6667, 0.3333, 0.3715], ["Ga", 0.8333, 0.6667, 0.3715], ["Ga", 0.8333, 0.1667, 0.3715], ["N", 0.1667, 0.6667, 0.358], ["N", 0.3333, 1.0, 0.358], ["N", 0.1667, 0.1667, 0.358], ["N", 0.3333, 0.5, 0.358], ["N", 0.5, 0.8333, 0.358], ["N", 0.5, 0.3333, 0.358], ["N", 0.6667, 0.6667, 0.358], ["N", 0.8333, 1.0, 0.358], ["N", 0.6667, 0.1667, 0.358], ["N", 0.8333, 0.5, 0.358], ["N", 0.0, 0.8333, 0.358], ["N", 1.0, 0.3333, 0.358], ["H", 0.3333, 1.0, 0.3366], ["H", 0.1667, 0.1667, 0.3366], ["H", 0.3333, 0.5, 0.3366], ["H", 0.5, 0.8333, 0.3366], ["H", 0.6667, 0.6667, 0.3366], ["H", 0.6667, 0.1667, 0.3366], ["H", 0.8333, 0.5, 0.3366], ["H", 0.0, 0.8333, 0.3366], ["H", 1.0, 0.3333, 0.3366], ["Ga", 0.0096, 0.505, 0.9999], ["Ga", 0.1701, 0.837, 0.0022], ["Ga", 0.0071, 0.0066, 0.0028], ["Ga", 0.1777, 0.3387, 0.9995], ["Ga", 0.3445, 0.6698, 0.9986], ["Ga", 0.3397, 0.169, 0.0002], ["Ga", 0.5089, 0.5011, 0.0026], ["Ga", 0.6778, 0.8381, 0.0009], ["Ga", 0.5045, 0.9959, 0.0006], ["Ga", 0.6648, 0.325, 0.9967], ["Ga", 0.8345, 0.6654, 0.9996], ["Ga", 0.8429, 0.1683, 0.9981], ["N", 0.1765, 0.672, 0.0132], ["N", 0.34, 0.0026, 0.0133], ["N", 0.1757, 0.1717, 0.0138], ["N", 0.3401, 0.5036, 0.014], ["N", 0.5071, 0.8338, 0.014], ["N", 0.5059, 0.3311, 0.0138], ["N", 0.6734, 0.6703, 0.0142], ["N", 0.8416, 0.0057, 0.0143], ["N", 0.6732, 0.1647, 0.0117], ["N", 0.834, 0.4954, 0.011], ["N", 0.0019, 0.8348, 0.0141], ["N", 0.0077, 0.336, 0.013], ["Ga", 0.1683, 0.6669, 0.0546], ["Ga", 0.3346, 0.0008, 0.0548], ["Ga", 0.1684, 0.1682, 0.055], ["Ga", 0.3336, 0.5006, 0.0548], ["Ga", 0.5004, 0.8329, 0.0548], ["Ga", 0.5012, 0.3326, 0.0548], ["Ga", 0.6679, 0.6677, 0.0551], ["Ga", 0.834, 0.0013, 0.0551], ["Ga", 0.6682, 0.1671, 0.0538], ["Ga", 0.8329, 0.4987, 0.0536], ["Ga", 0.9996, 0.833, 0.0551], ["Ga", 0.0009, 0.3332, 0.0542], ["N", 0.0, 0.5, 0.0681], ["N", 0.1667, 0.8333, 0.0681], ["N", 0.0, 0.0, 0.0681], ["N", 0.1667, 0.3333, 0.0681], ["N", 0.3333, 0.6667, 0.0681], ["N", 0.3333, 0.1667, 0.0681], ["N", 0.5, 0.5, 0.0681], ["N", 0.6667, 0.8333, 0.0681], ["N", 0.5, 0.0, 0.0681], ["N", 0.6667, 0.3333, 0.0681], ["N", 0.8333, 0.6667, 0.0681], ["N", 0.8333, 0.1667, 0.0681], ["Ga", 0.0, 0.5, 0.1092], ["Ga", 0.1667, 0.8333, 0.1092], ["Ga", 0.0, 0.0, 0.1092], ["Ga", 0.1667, 0.3333, 0.1092], ["Ga", 0.3333, 0.6667, 0.1092], ["Ga", 0.3333, 0.1667, 0.1092], ["Ga", 0.5, 0.5, 0.1092], ["Ga", 0.6667, 0.8333, 0.1092], ["Ga", 0.5, 0.0, 0.1092], ["Ga", 0.6667, 0.3333, 0.1092], ["Ga", 0.8333, 0.6667, 0.1092], ["Ga", 0.8333, 0.1667, 0.1092], ["N", 0.1667, 0.6667, 0.1227], ["N", 0.3333, 1.0, 0.1227], ["N", 0.1667, 0.1667, 0.1227], ["N", 0.3333, 0.5, 0.1227], ["N", 0.5, 0.8333, 0.1227], ["N", 0.5, 0.3333, 0.1227], ["N", 0.6667, 0.6667, 0.1227], ["N", 0.8333, 1.0, 0.1227], ["N", 0.6667, 0.1667, 0.1227], ["N", 0.8333, 0.5, 0.1227], ["N", 0.0, 0.8333, 0.1227], ["N", 1.0, 0.3333, 0.1227], ["Ga", 0.1667, 0.6667, 0.1638], ["Ga", 0.3333, 1.0, 0.1638], ["Ga", 0.1667, 0.1667, 0.1638], ["Ga", 0.3333, 0.5, 0.1638], ["Ga", 0.5, 0.8333, 0.1638], ["Ga", 0.5, 0.3333, 0.1638], ["Ga", 0.6667, 0.6667, 0.1638], ["Ga", 0.8333, 1.0, 0.1638], ["Ga", 0.6667, 0.1667, 0.1638], ["Ga", 0.8333, 0.5, 0.1638], ["Ga", 0.0, 0.8333, 0.1638], ["Ga", 1.0, 0.3333, 0.1638], ["N", 0.0, 0.5, 0.1773], ["N", 0.1667, 0.8333, 0.1773], ["N", 0.0, 0.0, 0.1773], ["N", 0.1667, 0.3333, 0.1773], ["N", 0.3333, 0.6667, 0.1773], ["N", 0.3333, 0.1667, 0.1773], ["N", 0.5, 0.5, 0.1773], ["N", 0.6667, 0.8333, 0.1773], ["N", 0.5, 0.0, 0.1773], ["N", 0.6667, 0.3333, 0.1773], ["N", 0.8333, 0.6667, 0.1773], ["N", 0.8333, 0.1667, 0.1773], ["Ga", 0.0, 0.5, 0.2184], ["Ga", 0.1667, 0.8333, 0.2184], ["Ga", 0.0, 0.0, 0.2184], ["Ga", 0.1667, 0.3333, 0.2184], ["Ga", 0.3333, 0.6667, 0.2184], ["Ga", 0.3333, 0.1667, 0.2184], ["Ga", 0.5, 0.5, 0.2184], ["Ga", 0.6667, 0.8333, 0.2184], ["Ga", 0.5, 0.0, 0.2184], ["Ga", 0.6667, 0.3333, 0.2184], ["Ga", 0.8333, 0.6667, 0.2184], ["Ga", 0.8333, 0.1667, 0.2184], ["N", 0.1667, 0.6667, 0.2319], ["N", 0.3333, 1.0, 0.2319], ["N", 0.1667, 0.1667, 0.2319], ["N", 0.3333, 0.5, 0.2319], ["N", 0.5, 0.8333, 0.2319], ["N", 0.5, 0.3333, 0.2319], ["N", 0.6667, 0.6667, 0.2319], ["N", 0.8333, 1.0, 0.2319], ["N", 0.6667, 0.1667, 0.2319], ["N", 0.8333, 0.5, 0.2319], ["N", 0.0, 0.8333, 0.2319], ["N", 1.0, 0.3333, 0.2319], ["H", 0.3333, 1.0, 0.2533], ["H", 0.1667, 0.1667, 0.2533], ["H", 0.3333, 0.5, 0.2533], ["H", 0.5, 0.8333, 0.2533], ["H", 0.6667, 0.6667, 0.2533], ["H", 0.6667, 0.1667, 0.2533], ["H", 0.8333, 0.5, 0.2533], ["H", 0.0, 0.8333, 0.2533], ["H", 1.0, 0.3333, 0.2533], ["O", 0.2732, 0.283, 0.722], ["Al", 0.3501, 0.9212, 0.8273], ["O", 0.424, 0.5104, 0.9145], ["O", 0.5507, 0.4811, 0.7309], ["La", 0.0226, 0.9199, 0.6774], ["La", 0.8507, 0.0055, 0.9223], ["O", 0.6146, 0.2775, 0.9586], ["N", 0.3794, 0.6769, 0.9582], ["Al", 0.2041, 0.1122, 0.7355], ["O", 0.9937, 0.8695, 0.8158], ["O", 0.4508, 0.484, 0.8039], ["Al", 0.3709, 0.0247, 0.7736], ["O", 0.1205, 0.4793, 0.7166], ["O", 0.3284, 0.1507, 0.9594], ["O", 0.6855, 0.7222, 0.8199], ["Al", 0.9954, 0.8439, 0.952], ["La", 0.7613, 0.2001, 0.7566], ["Al", 0.6344, 0.5492, 0.8097], ["N", 0.3529, 0.6724, 0.6357], ["O", 0.3577, 0.4428, 0.6832], ["N", 0.8796, 0.1428, 0.7198], ["O", 0.0111, 0.6347, 0.9107], ["O", 0.587, 0.6895, 0.6701], ["N", 0.7487, 0.5185, 0.8354], ["La", 0.7987, 0.658, 0.7392], ["Al", 0.6923, 0.8428, 0.7945], ["O", 0.3154, 0.7576, 0.8377], ["La", 0.1774, 0.7146, 0.7198], ["N", 0.7019, 0.989, 0.816], ["Al", 0.6822, 0.3189, 0.6942], ["La", 0.6207, 0.4594, 0.9243], ["Al", 0.6573, 0.9845, 0.6397], ["O", 0.6458, 0.9206, 0.7309], ["O", 0.5984, 0.8682, 0.9119], ["La", 0.117, 0.0287, 0.8611], ["O", 0.8454, 0.6908, 0.9614], ["O", 0.3321, 0.0225, 0.8546], ["Al", 0.3208, 0.4173, 0.8303], ["O", 0.0973, 0.5112, 0.8677], ["O", 0.2955, 0.0735, 0.7084], ["O", 0.5147, 0.7453, 0.7784], ["O", 0.1819, 0.1644, 0.6708], ["O", 0.7977, 0.4171, 0.8901], ["O", 0.7294, 0.3851, 0.7292], ["O", 0.0077, 0.7042, 0.682], ["O", 0.9991, 0.1812, 0.8259], ["O", 0.4545, 0.6809, 0.7182], ["N", 0.385, 0.9139, 0.7431], ["O", 0.1401, 0.1566, 0.9104], ["Al", 0.9321, 0.701, 0.8325], ["Al", 0.5884, 0.3718, 0.753], ["N", 0.2209, 0.6421, 0.765], ["O", 0.5253, 0.3235, 0.8805], ["Al", 0.1872, 0.1755, 0.6347], ["O", 0.005, 0.3161, 0.7679], ["O", 0.5961, 0.1322, 0.708], ["Al", 0.6792, 0.7011, 0.6395], ["N", 0.0158, 0.6088, 0.8136], ["Al", 0.3743, 0.5099, 0.9497], ["Al", 0.8064, 0.3064, 0.6407], ["Al", 0.47, 0.1418, 0.8766], ["O", 0.6438, 0.3046, 0.6263], ["O", 0.5096, 0.4923, 0.9645], ["Al", 0.1306, 0.7155, 0.7847], ["La", 0.0576, 0.2952, 0.6899], ["Al", 0.1629, 0.5936, 0.8351], ["Al", 0.474, 0.8076, 0.747], ["O", 0.6915, 0.8548, 0.6243], ["O", 0.0167, 0.3647, 0.9134], ["O", 0.3447, 0.8772, 0.683], ["O", 0.2513, 0.2618, 0.8496], ["Al", 0.7338, 0.1056, 0.6966], ["Al", 0.5924, 0.4153, 0.6498], ["Al", 0.8259, 0.4638, 0.8057], ["Al", 0.9083, 0.6016, 0.6539], ["O", 0.9988, 0.7741, 0.8647], ["O", 0.1829, 0.3268, 0.6273], ["Al", 0.0193, 0.9049, 0.7795], ["O", 0.8377, 0.6928, 0.6316], ["O", 0.9353, 0.4831, 0.6304], ["Al", 0.1468, 0.4615, 0.753], ["Al", 0.333, 0.8252, 0.6471], ["N", 0.711, 0.4983, 0.7794], ["Al", 0.3971, 0.4872, 0.7232], ["O", 0.3997, 0.5417, 0.8576], ["O", 0.9792, 0.87, 0.9165], ["O", 0.7925, 0.8265, 0.7055], ["N", 0.534, 0.5201, 0.6299], ["N", 0.4956, 0.996, 0.631], ["La", 0.5944, 0.7231, 0.8719], ["Al", 0.6599, 0.1323, 0.8211], ["Al", 0.85, 0.0427, 0.838], ["O", 0.4805, 0.9708, 0.96], ["Al", 0.9719, 0.4733, 0.8939], ["O", 0.4816, 0.1959, 0.7589], ["La", 0.2122, 0.7239, 0.935], ["O", 0.6949, 0.8816, 0.9632], ["Al", 0.4692, 0.1192, 0.9459], ["O", 0.4378, 0.0779, 0.9108], ["N", 0.841, 0.8791, 0.7669], ["N", 0.815, 0.2919, 0.8051], ["O", 0.6249, 0.1925, 0.8538], ["O", 0.029, 0.7582, 0.7597], ["O", 0.1936, 0.0451, 0.7687], ["Al", 0.8563, 0.9714, 0.7327], ["Al", 0.9177, 0.7157, 0.8967], ["Al", 0.0302, 0.3501, 0.9495], ["O", 0.0328, 0.0173, 0.6276], ["O", 0.3388, 0.1629, 0.6244], ["O", 0.0299, 0.0164, 0.9626], ["O", 0.7453, 0.4893, 0.6704], ["N", 0.1963, 0.3421, 0.9581], ["N", 0.1983, 0.4689, 0.8133], ["Al", 0.1844, 0.1701, 0.9462], ["O", 0.2449, 0.886, 0.7971], ["Al", 0.5386, 0.845, 0.947], ["O", 0.8846, 0.1892, 0.9596], ["Al", 0.3551, 0.578, 0.7868], ["La", 0.2224, 0.3823, 0.8884], ["Al", 0.6198, 0.8035, 0.6997], ["Al", 0.4743, 0.1469, 0.6422], ["Al", 0.6856, 0.3795, 0.8621], ["O", 0.8617, 0.9827, 0.8709], ["O", 0.4915, 0.0514, 0.8046], ["O", 0.7966, 0.1524, 0.6254], ["Al", 0.0087, 0.3189, 0.8057], ["Al", 0.4161, 0.5651, 0.6546], ["O", 0.0533, 0.5113, 0.962], ["N", 0.4988, 0.2631, 0.6727], ["O", 0.7362, 0.6507, 0.8957], ["O", 0.035, 0.0115, 0.7215], ["Al", 0.3413, 0.2504, 0.6904], ["O", 0.311, 0.4706, 0.7559], ["O", 0.6669, 0.9556, 0.6752], ["N", 0.8105, 0.2751, 0.6766], ["O", 0.1848, 0.8229, 0.6309], ["Al", 0.4168, 0.0113, 0.7106], ["O", 0.1466, 0.8404, 0.9629]]}, "structure_after_r2scan": {"lattice_angstrom": [[9.567, 5.524, 0.0], [-9.567, 5.524, 0.0], [0.0, 0.0, 47.565]], "sites_fractional": [["Ga", 0.9938, 0.5019, 0.5918], ["Ga", 0.1664, 0.8314, 0.5928], ["Ga", 0.9973, 0.9978, 0.5897], ["Ga", 0.1666, 0.3377, 0.5897], ["Ga", 0.3306, 0.6615, 0.5962], ["Ga", 0.3303, 0.163, 0.5854], ["Ga", 0.496, 0.4975, 0.5906], ["Ga", 0.6641, 0.835, 0.5857], ["Ga", 0.493, 0.9961, 0.5901], ["Ga", 0.6593, 0.3292, 0.5865], ["Ga", 0.8326, 0.6703, 0.5902], ["Ga", 0.829, 0.1632, 0.5873], ["N", 0.1637, 0.6622, 0.5786], ["N", 0.3288, 0.9948, 0.5755], ["N", 0.1632, 0.167, 0.5755], ["N", 0.3336, 0.5029, 0.5769], ["N", 0.4933, 0.8301, 0.5766], ["N", 0.4964, 0.3336, 0.575], ["N", 0.666, 0.6663, 0.5762], ["N", 0.8346, 0.001, 0.575], ["N", 0.6611, 0.1635, 0.575], ["N", 0.828, 0.5009, 0.577], ["N", 0.0004, 0.8318, 0.5773], ["N", 0.996, 0.3359, 0.5777], ["Ga", 0.1674, 0.6662, 0.537], ["Ga", 0.3325, 0.9979, 0.535], ["Ga", 0.1656, 0.167, 0.5349], ["Ga", 0.3338, 0.5019, 0.5361], ["Ga", 0.497, 0.8321, 0.5357], ["Ga", 0.4996, 0.3344, 0.5344], ["Ga", 0.6668, 0.6659, 0.5351], ["Ga", 0.8344, 0.0004, 0.5344], ["Ga", 0.6651, 0.1652, 0.5345], ["Ga", 0.8338, 0.5011, 0.5354], ["Ga", 0.0011, 0.8332, 0.5359], ["Ga", 0.0003, 0.3348, 0.5357], ["N", 0.0, 0.5, 0.5218], ["N", 0.1667, 0.8333, 0.5218], ["N", 0.0, 0.0, 0.5218], ["N", 0.1667, 0.3333, 0.5218], ["N", 0.3333, 0.6667, 0.5218], ["N", 0.3333, 0.1667, 0.5218], ["N", 0.5, 0.5, 0.5218], ["N", 0.6667, 0.8333, 0.5218], ["N", 0.5, 0.0, 0.5218], ["N", 0.6667, 0.3333, 0.5218], ["N", 0.8333, 0.6667, 0.5218], ["N", 0.8333, 0.1667, 0.5218], ["Ga", 0.0, 0.5, 0.4807], ["Ga", 0.1667, 0.8333, 0.4807], ["Ga", 0.0, 0.0, 0.4807], ["Ga", 0.1667, 0.3333, 0.4807], ["Ga", 0.3333, 0.6667, 0.4807], ["Ga", 0.3333, 0.1667, 0.4807], ["Ga", 0.5, 0.5, 0.4807], ["Ga", 0.6667, 0.8333, 0.4807], ["Ga", 0.5, 0.0, 0.4807], ["Ga", 0.6667, 0.3333, 0.4807], ["Ga", 0.8333, 0.6667, 0.4807], ["Ga", 0.8333, 0.1667, 0.4807], ["N", 0.1667, 0.6667, 0.4672], ["N", 0.3333, 1.0, 0.4672], ["N", 0.1667, 0.1667, 0.4672], ["N", 0.3333, 0.5, 0.4672], ["N", 0.5, 0.8333, 0.4672], ["N", 0.5, 0.3333, 0.4672], ["N", 0.6667, 0.6667, 0.4672], ["N", 0.8333, 1.0, 0.4672], ["N", 0.6667, 0.1667, 0.4672], ["N", 0.8333, 0.5, 0.4672], ["N", 0.0, 0.8333, 0.4672], ["N", 1.0, 0.3333, 0.4672], ["Ga", 0.1667, 0.6667, 0.4261], ["Ga", 0.3333, 1.0, 0.4261], ["Ga", 0.1667, 0.1667, 0.4261], ["Ga", 0.3333, 0.5, 0.4261], ["Ga", 0.5, 0.8333, 0.4261], ["Ga", 0.5, 0.3333, 0.4261], ["Ga", 0.6667, 0.6667, 0.4261], ["Ga", 0.8333, 1.0, 0.4261], ["Ga", 0.6667, 0.1667, 0.4261], ["Ga", 0.8333, 0.5, 0.4261], ["Ga", 0.0, 0.8333, 0.4261], ["Ga", 1.0, 0.3333, 0.4261], ["N", 0.0, 0.5, 0.4126], ["N", 0.1667, 0.8333, 0.4126], ["N", 0.0, 0.0, 0.4126], ["N", 0.1667, 0.3333, 0.4126], ["N", 0.3333, 0.6667, 0.4126], ["N", 0.3333, 0.1667, 0.4126], ["N", 0.5, 0.5, 0.4126], ["N", 0.6667, 0.8333, 0.4126], ["N", 0.5, 0.0, 0.4126], ["N", 0.6667, 0.3333, 0.4126], ["N", 0.8333, 0.6667, 0.4126], ["N", 0.8333, 0.1667, 0.4126], ["Ga", 0.0, 0.5, 0.3715], ["Ga", 0.1667, 0.8333, 0.3715], ["Ga", 0.0, 0.0, 0.3715], ["Ga", 0.1667, 0.3333, 0.3715], ["Ga", 0.3333, 0.6667, 0.3715], ["Ga", 0.3333, 0.1667, 0.3715], ["Ga", 0.5, 0.5, 0.3715], ["Ga", 0.6667, 0.8333, 0.3715], ["Ga", 0.5, 0.0, 0.3715], ["Ga", 0.6667, 0.3333, 0.3715], ["Ga", 0.8333, 0.6667, 0.3715], ["Ga", 0.8333, 0.1667, 0.3715], ["N", 0.1667, 0.6667, 0.358], ["N", 0.3333, 1.0, 0.358], ["N", 0.1667, 0.1667, 0.358], ["N", 0.3333, 0.5, 0.358], ["N", 0.5, 0.8333, 0.358], ["N", 0.5, 0.3333, 0.358], ["N", 0.6667, 0.6667, 0.358], ["N", 0.8333, 1.0, 0.358], ["N", 0.6667, 0.1667, 0.358], ["N", 0.8333, 0.5, 0.358], ["N", 0.0, 0.8333, 0.358], ["N", 1.0, 0.3333, 0.358], ["H", 0.3333, 1.0, 0.3366], ["H", 0.1667, 0.1667, 0.3366], ["H", 0.3333, 0.5, 0.3366], ["H", 0.5, 0.8333, 0.3366], ["H", 0.6667, 0.6667, 0.3366], ["H", 0.6667, 0.1667, 0.3366], ["H", 0.8333, 0.5, 0.3366], ["H", 0.0, 0.8333, 0.3366], ["H", 1.0, 0.3333, 0.3366], ["Ga", 0.0056, 0.5031, 0.0003], ["Ga", 0.1677, 0.8354, 0.0015], ["Ga", 0.004, 0.0043, 0.0027], ["Ga", 0.1732, 0.3369, 0.9999], ["Ga", 0.3399, 0.6687, 0.9985], ["Ga", 0.3362, 0.1687, 0.9999], ["Ga", 0.5055, 0.5004, 0.0023], ["Ga", 0.6735, 0.8363, 0.0007], ["Ga", 0.5019, 0.9953, 0.0004], ["Ga", 0.6612, 0.3241, 0.9969], ["Ga", 0.832, 0.6651, 1.0], ["Ga", 0.839, 0.1662, 0.9983], ["N", 0.1729, 0.671, 0.0134], ["N", 0.337, 0.002, 0.0131], ["N", 0.1725, 0.1701, 0.014], ["N", 0.3369, 0.5027, 0.0141], ["N", 0.5037, 0.833, 0.0141], ["N", 0.5026, 0.3306, 0.0139], ["N", 0.6701, 0.6692, 0.0144], ["N", 0.8385, 0.0035, 0.0143], ["N", 0.6701, 0.1639, 0.012], ["N", 0.8308, 0.4944, 0.0114], ["N", 0.001, 0.8342, 0.0144], ["N", 0.0039, 0.3342, 0.0135], ["Ga", 0.1681, 0.6671, 0.0544], ["Ga", 0.3341, 0.0006, 0.0544], ["Ga", 0.1681, 0.168, 0.0548], ["Ga", 0.3333, 0.5006, 0.0546], ["Ga", 0.5, 0.8328, 0.0546], ["Ga", 0.5007, 0.3326, 0.0545], ["Ga", 0.6674, 0.6675, 0.0549], ["Ga", 0.8336, 0.001, 0.0548], ["Ga", 0.6678, 0.1668, 0.0536], ["Ga", 0.8323, 0.4985, 0.0535], ["Ga", 0.9997, 0.8331, 0.055], ["Ga", 0.0004, 0.333, 0.0542], ["N", 0.0, 0.5, 0.0681], ["N", 0.1667, 0.8333, 0.0681], ["N", 0.0, 0.0, 0.0681], ["N", 0.1667, 0.3333, 0.0681], ["N", 0.3333, 0.6667, 0.0681], ["N", 0.3333, 0.1667, 0.0681], ["N", 0.5, 0.5, 0.0681], ["N", 0.6667, 0.8333, 0.0681], ["N", 0.5, 0.0, 0.0681], ["N", 0.6667, 0.3333, 0.0681], ["N", 0.8333, 0.6667, 0.0681], ["N", 0.8333, 0.1667, 0.0681], ["Ga", 0.0, 0.5, 0.1092], ["Ga", 0.1667, 0.8333, 0.1092], ["Ga", 0.0, 0.0, 0.1092], ["Ga", 0.1667, 0.3333, 0.1092], ["Ga", 0.3333, 0.6667, 0.1092], ["Ga", 0.3333, 0.1667, 0.1092], ["Ga", 0.5, 0.5, 0.1092], ["Ga", 0.6667, 0.8333, 0.1092], ["Ga", 0.5, 0.0, 0.1092], ["Ga", 0.6667, 0.3333, 0.1092], ["Ga", 0.8333, 0.6667, 0.1092], ["Ga", 0.8333, 0.1667, 0.1092], ["N", 0.1667, 0.6667, 0.1227], ["N", 0.3333, 1.0, 0.1227], ["N", 0.1667, 0.1667, 0.1227], ["N", 0.3333, 0.5, 0.1227], ["N", 0.5, 0.8333, 0.1227], ["N", 0.5, 0.3333, 0.1227], ["N", 0.6667, 0.6667, 0.1227], ["N", 0.8333, 1.0, 0.1227], ["N", 0.6667, 0.1667, 0.1227], ["N", 0.8333, 0.5, 0.1227], ["N", 0.0, 0.8333, 0.1227], ["N", 1.0, 0.3333, 0.1227], ["Ga", 0.1667, 0.6667, 0.1638], ["Ga", 0.3333, 1.0, 0.1638], ["Ga", 0.1667, 0.1667, 0.1638], ["Ga", 0.3333, 0.5, 0.1638], ["Ga", 0.5, 0.8333, 0.1638], ["Ga", 0.5, 0.3333, 0.1638], ["Ga", 0.6667, 0.6667, 0.1638], ["Ga", 0.8333, 1.0, 0.1638], ["Ga", 0.6667, 0.1667, 0.1638], ["Ga", 0.8333, 0.5, 0.1638], ["Ga", 0.0, 0.8333, 0.1638], ["Ga", 1.0, 0.3333, 0.1638], ["N", 0.0, 0.5, 0.1773], ["N", 0.1667, 0.8333, 0.1773], ["N", 0.0, 0.0, 0.1773], ["N", 0.1667, 0.3333, 0.1773], ["N", 0.3333, 0.6667, 0.1773], ["N", 0.3333, 0.1667, 0.1773], ["N", 0.5, 0.5, 0.1773], ["N", 0.6667, 0.8333, 0.1773], ["N", 0.5, 0.0, 0.1773], ["N", 0.6667, 0.3333, 0.1773], ["N", 0.8333, 0.6667, 0.1773], ["N", 0.8333, 0.1667, 0.1773], ["Ga", 0.0, 0.5, 0.2184], ["Ga", 0.1667, 0.8333, 0.2184], ["Ga", 0.0, 0.0, 0.2184], ["Ga", 0.1667, 0.3333, 0.2184], ["Ga", 0.3333, 0.6667, 0.2184], ["Ga", 0.3333, 0.1667, 0.2184], ["Ga", 0.5, 0.5, 0.2184], ["Ga", 0.6667, 0.8333, 0.2184], ["Ga", 0.5, 0.0, 0.2184], ["Ga", 0.6667, 0.3333, 0.2184], ["Ga", 0.8333, 0.6667, 0.2184], ["Ga", 0.8333, 0.1667, 0.2184], ["N", 0.1667, 0.6667, 0.2319], ["N", 0.3333, 1.0, 0.2319], ["N", 0.1667, 0.1667, 0.2319], ["N", 0.3333, 0.5, 0.2319], ["N", 0.5, 0.8333, 0.2319], ["N", 0.5, 0.3333, 0.2319], ["N", 0.6667, 0.6667, 0.2319], ["N", 0.8333, 1.0, 0.2319], ["N", 0.6667, 0.1667, 0.2319], ["N", 0.8333, 0.5, 0.2319], ["N", 0.0, 0.8333, 0.2319], ["N", 1.0, 0.3333, 0.2319], ["H", 0.3333, 1.0, 0.2533], ["H", 0.1667, 0.1667, 0.2533], ["H", 0.3333, 0.5, 0.2533], ["H", 0.5, 0.8333, 0.2533], ["H", 0.6667, 0.6667, 0.2533], ["H", 0.6667, 0.1667, 0.2533], ["H", 0.8333, 0.5, 0.2533], ["H", 0.0, 0.8333, 0.2533], ["H", 1.0, 0.3333, 0.2533], ["O", 0.2539, 0.2768, 0.7223], ["Al", 0.3348, 0.9159, 0.8274], ["O", 0.4052, 0.4983, 0.9147], ["O", 0.5333, 0.4744, 0.7311], ["La", 0.0098, 0.9146, 0.678], ["La", 0.8397, 0.9985, 0.9217], ["O", 0.6063, 0.2754, 0.9593], ["N", 0.3686, 0.6735, 0.9582], ["Al", 0.1903, 0.107, 0.7361], ["O", 0.9767, 0.8614, 0.8155], ["O", 0.4372, 0.4814, 0.8035], ["Al", 0.3542, 0.019, 0.774], ["O", 0.1056, 0.4719, 0.7168], ["O", 0.3212, 0.1495, 0.9595], ["O", 0.6694, 0.7176, 0.82], ["Al", 0.9913, 0.8406, 0.9515], ["La", 0.7513, 0.1963, 0.7573], ["Al", 0.6201, 0.5449, 0.8093], ["N", 0.3411, 0.6672, 0.6362], ["O", 0.3458, 0.4371, 0.6834], ["N", 0.8704, 0.137, 0.7195], ["O", 0.9879, 0.6258, 0.9115], ["O", 0.574, 0.6827, 0.6703], ["N", 0.734, 0.5141, 0.8353], ["La", 0.7845, 0.6473, 0.7384], ["Al", 0.6761, 0.8382, 0.7946], ["O", 0.3006, 0.7538, 0.8388], ["La", 0.166, 0.708, 0.7202], ["N", 0.6814, 0.9812, 0.817], ["Al", 0.6667, 0.3106, 0.6947], ["La", 0.604, 0.451, 0.923], ["Al", 0.6494, 0.9823, 0.6401], ["O", 0.6342, 0.9175, 0.7305], ["O", 0.5876, 0.8633, 0.9118], ["La", 0.1004, 0.0246, 0.8568], ["O", 0.841, 0.6923, 0.9624], ["O", 0.3151, 0.0153, 0.8551], ["Al", 0.3094, 0.415, 0.8298], ["O", 0.0838, 0.5111, 0.8684], ["O", 0.2848, 0.0718, 0.7092], ["O", 0.4979, 0.7431, 0.7786], ["O", 0.1716, 0.1585, 0.6713], ["O", 0.7797, 0.4041, 0.8897], ["O", 0.7117, 0.3789, 0.7294], ["O", 0.9935, 0.6996, 0.6826], ["O", 0.9834, 0.1758, 0.8274], ["O", 0.4399, 0.6771, 0.7183], ["N", 0.3713, 0.9088, 0.7437], ["O", 0.1226, 0.1544, 0.9109], ["Al", 0.9168, 0.6937, 0.8325], ["Al", 0.5707, 0.3656, 0.7533], ["N", 0.2014, 0.6335, 0.7655], ["O", 0.5101, 0.3198, 0.8798], ["Al", 0.1796, 0.172, 0.6353], ["O", 0.9916, 0.3081, 0.7687], ["O", 0.5831, 0.1264, 0.7088], ["Al", 0.6682, 0.6966, 0.6399], ["N", 0.0008, 0.602, 0.8142], ["Al", 0.363, 0.5053, 0.9496], ["Al", 0.796, 0.302, 0.6415], ["Al", 0.455, 0.1381, 0.8762], ["O", 0.6339, 0.3004, 0.6268], ["O", 0.5011, 0.4918, 0.9644], ["Al", 0.1126, 0.7091, 0.7849], ["La", 0.0443, 0.2888, 0.6897], ["Al", 0.1485, 0.5894, 0.8354], ["Al", 0.4637, 0.8067, 0.7468], ["O", 0.6826, 0.8514, 0.6248], ["O", 0.0079, 0.3667, 0.914], ["O", 0.3345, 0.8769, 0.683], ["O", 0.2418, 0.2586, 0.8489], ["Al", 0.7201, 0.0979, 0.6975], ["Al", 0.5806, 0.4104, 0.6504], ["Al", 0.8111, 0.458, 0.8056], ["Al", 0.8957, 0.5961, 0.6545], ["O", 0.9836, 0.7694, 0.8647], ["O", 0.182, 0.3262, 0.6276], ["Al", 0.9999, 0.8978, 0.7791], ["O", 0.8273, 0.688, 0.6319], ["O", 0.9257, 0.4791, 0.631], ["Al", 0.1304, 0.4536, 0.7533], ["Al", 0.3246, 0.8225, 0.6474], ["N", 0.6964, 0.4924, 0.7793], ["Al", 0.3804, 0.482, 0.7234], ["O", 0.3876, 0.5385, 0.8575], ["O", 0.9688, 0.8672, 0.9166], ["O", 0.7784, 0.8205, 0.7055], ["N", 0.524, 0.5157, 0.6301], ["N", 0.4879, 0.9928, 0.6312], ["La", 0.5838, 0.7233, 0.87], ["Al", 0.6422, 0.1265, 0.8209], ["Al", 0.8305, 0.0397, 0.8386], ["O", 0.4768, 0.9714, 0.9603], ["Al", 0.9547, 0.4671, 0.8939], ["O", 0.4583, 0.1915, 0.7595], ["La", 0.1979, 0.7105, 0.9326], ["O", 0.6838, 0.8772, 0.9633], ["Al", 0.4626, 0.1172, 0.946], ["O", 0.4338, 0.0817, 0.9109], ["N", 0.8243, 0.8761, 0.7674], ["N", 0.8007, 0.2856, 0.8057], ["O", 0.6077, 0.1855, 0.8537], ["O", 0.0119, 0.7517, 0.76], ["O", 0.1748, 0.0393, 0.7694], ["Al", 0.842, 0.964, 0.7327], ["Al", 0.9032, 0.7139, 0.8967], ["Al", 0.022, 0.3459, 0.9497], ["O", 0.0232, 0.0172, 0.6278], ["O", 0.3297, 0.1582, 0.6248], ["O", 0.0261, 0.0124, 0.963], ["O", 0.7334, 0.4839, 0.6708], ["N", 0.1875, 0.3382, 0.959], ["N", 0.1836, 0.4639, 0.814], ["Al", 0.1749, 0.1673, 0.946], ["O", 0.2285, 0.879, 0.7974], ["Al", 0.5285, 0.8415, 0.9467], ["O", 0.8781, 0.1856, 0.9601], ["Al", 0.3372, 0.5755, 0.7866], ["La", 0.2079, 0.376, 0.8874], ["Al", 0.6056, 0.7975, 0.6996], ["Al", 0.4639, 0.1415, 0.643], ["Al", 0.6701, 0.373, 0.8613], ["O", 0.843, 0.9741, 0.8709], ["O", 0.474, 0.0477, 0.8048], ["O", 0.7901, 0.1498, 0.6259], ["Al", 0.9952, 0.3134, 0.8064], ["Al", 0.4034, 0.5579, 0.6546], ["O", 0.0446, 0.5057, 0.9627], ["N", 0.4868, 0.2579, 0.6733], ["O", 0.7221, 0.649, 0.8965], ["O", 0.0212, 0.0002, 0.7221], ["Al", 0.3292, 0.2461, 0.6913], ["O", 0.2958, 0.4667, 0.7561], ["O", 0.6526, 0.9497, 0.6755], ["N", 0.795, 0.2674, 0.6773], ["O", 0.1784, 0.8215, 0.6308], ["Al", 0.4036, 0.0073, 0.7112], ["O", 0.1415, 0.8328, 0.9623]]}, "definitions": "The barrier for holes is the channel's valence edge less the insulator's, and that for electrons is the insulator's conduction edge less the channel's. By our own rule, the glass's valence edge passes over one filled level for every 20 anions, which in oxides usually puts it 0.2 to 0.7 eV under the highest, and with nitrogen can put it further. Its conduction edge passes over up to as many empty levels that are spread over fewer than ten atoms.", "run_times": ["r²SCAN and HSE06 on the channel's crystal (4 atoms): 11 s on 16 vCPUs (Intel Xeon).", "melt, quench and vibrations of the glass with PET-MAD, 6 runs (118 atoms): 2,097 to 2,229 s each on 4 vCPUs (AMD EPYC).", "r²SCAN relaxation of the glass in the DFT code, 6 runs (118 atoms): 132 to 334 s each on 16 vCPUs (Intel Xeon).", "levels of the glass in the DFT code, once with HSE06 and twice with dielectric-dependent PBE0, 6 runs (118 atoms): 230 to 458 s each on 16 vCPUs (AMD EPYC, Intel Xeon).", "melt and quench of the insulator on the channel with PET-MAD, 10 runs (306 atoms): 1,052 to 4,009 s each on 16 vCPUs (AMD EPYC, Intel Xeon).", "r²SCAN relaxation of the stack in the DFT code, 10 runs (396 atoms): 361 to 1,203 s each on 16 vCPUs (AMD EPYC, Intel Xeon)."]}